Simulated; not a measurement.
{"formula": "Nb2Co2Zn", "space_group": "P4/mbm", "property": "orbital make-up of the electronic states", "method": {"name": "r²SCAN, with Löwdin's projections of the states", "program": "our DFT code", "known_error": "In our tests on 61 crystals, our DFT code and VASP agreed within 0.05 eV on a centre and 1 point on a share nine times in ten, but another choice of orbitals often changes a share by 10 to 60% of itself, and typically moves a centre by 0.1 eV, or by 0.3 for an early metal's d and 0.7 for a metal's p."}, "notes": ["Our DFT code projects the states on free atoms' orbitals, made orthogonal by Löwdin's method, and our own script averages over energy, so counts and shares are approximate.", "A shell's centre is the mean energy of the middle 80% of its filled states, over all its element's atoms, and its marks are the means around their 10% and 90% points. Its count includes its share of the bonds, so a formally empty shell has one too.", "In our tests against measurement (in arXiv:1505.05245 and arXiv:2007.11150), r²SCAN put the d states of Zn and Cd 1.6 to 3.2 eV too high.", "Energies are from the Fermi level, and states are counted down to −12 eV, or −17 for Nb 4d and Zn 3d. A shell may have gaps between its marks, so its centre is a mean and needn't be a level. Weight in a distant band can pull a mark far out, and the centre too.", "Densities of states are of both spins, and are converged to about 5%, except beside narrow peaks and in dips. Those at the Fermi level are averaged over about 0.1 eV, so beside a steep edge they take in its tail.", "The rest of the states lies in shells that aren't named, such as most elements' outer s, or in no orbital, as between the atoms. Most metals' empty p shells aren't projected on, so their neighbours' counts and shares take in part of that weight.", "The remaining notes are on the crystal's structure and ground state.", "r²SCAN puts the magnetic metals Cr, Fe and Co too low in energy beside many of their compounds, so one that has been made can seem unstable, most of all where that element is among its competing phases.", "r²SCAN can give a metal moments that are too large, or that the real one lacks, and can choose the wrong order."], "structure": {"cell": {"a": 6.896, "c": 3.006}, "sites": [["Nb", "4g", 0.1713, 0.6713, 0], ["Co", "4h", 0.3714, 0.8714, 0.5], ["Zn", "2b", 0, 0, 0.5]], "relaxed_in": "r²SCAN", "starting_structure": "a calculated one from the Alexandria database"}, "values": {"filled_shells": {"Nb 4d": {"electrons_per_atom": 4.5, "centre_eV": -2.65, "lower_mark_eV": -4.9, "upper_mark_eV": -0.6}, "Co 3d": {"electrons_per_atom": 7.8, "centre_eV": -2.28, "lower_mark_eV": -3.9, "upper_mark_eV": -0.9}, "Zn 3d": {"electrons_per_atom": 9.9, "centre_eV": -7.2, "lower_mark_eV": -7.3, "upper_mark_eV": -6.9}}, "states_at_the_fermi_level_per_eV_per_atom": 0.4, "mean_states_per_eV_per_atom_in_ranges_from_the_fermi_level": {"−1.5 to 0 eV": 0.96, "−0.3 to 0 eV": 0.52, "0 to 0.3 eV": 0.43, "0 to 1.5 eV": 0.68}, "shares_at_the_fermi_level_percent": {"Nb 4d": 41, "Co 3d": 39, "the rest": 20}, "states_at_the_fermi_level_per_eV_per_atom_of_its_element": {"Nb 4d": 0.41, "Co 3d": 0.39, "Zn 3d": 0.009}}, "ground_state": {"method": "r²SCAN", "program": "our DFT code", "energy_above_hull_meV_per_atom": 86, "magnetic_order": "antiferromagnetic"}, "notes_on_the_results": {"notes": ["Within 1.5 eV of the Fermi level the density of states, per eV and atom and averaged over about 0.1 eV, is highest (1.76) at the lower end of that range. Within 1.5 eV of the Fermi level it is lowest (0.36) at +0.10 eV."]}, "run_times": {"this_property": ["Our DFT code, r²SCAN single point with density of states (10 atoms, 300 k-points, 2,200-point k-mesh for the density of states, spin-polarised): 75 s on 16 vCPUs (AMD EPYC)."]}}